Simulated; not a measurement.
{"formula": "GdYCu2O2S2", "space_group": "P4mm", "property": "magnetocrystalline anisotropy and orbital moments", "method": {"name": "r²SCAN with spin–orbit coupling, in the projected form, by second variation, and then self-consistently", "program": "dft", "known_error": "On insulators of Gd and Eu in our tests, the results that passed our checks missed the measured anisotropy by up to 0.4 meV for each such atom. r²SCAN has no unique form for spins that can tilt. On 60 random magnets with small cells, in the DFT code but with older PAW data and coarser k-meshes, the spin–orbit part in its multicollinear form, which we trust less, differed from the projected form's by a median of 21%, and had the other sign for 6."}, "notes": ["In the calculated order, spins are opposed in all of the Gd–Gd pairs at 3.83 Å and in none at 5.41 Å. The real crystal's pattern can be another.", "A half-filled f shell has next to no orbital moment, so its own anisotropy is small. In our tests on gadolinium and on compounds of it and of europium, the results that passed our checks missed the measured anisotropy by up to 0.4 meV for each such atom in insulators, in r²SCAN, and by up to 1.8 in metals, in PBEsol.", "The anisotropy is for 0 K, and includes the dipolar energy. We haven't tested the orbital moments against measurements.", "The remaining notes are on the crystal's structure and ground state.", "The gap in r²SCAN is typically 20 to 30% too narrow, by our tests.", "r²SCAN can choose the wrong magnetic order, or give one to a crystal that really has none."], "values": {"anisotropy_constant_MJ_per_m3": 0.16, "anisotropy_energy_meV_per_magnetic_atom": 0.12, "easy_axis": "c", "direction_is_clear_of_the_known_error": false, "orbital_moments_μB": {"spins along c": {"Gd": 0.017}, "spins along a": {"Gd": 0.016}}}, "structure": {"cell": {"a": 3.826, "c": 8.363}, "sites": [["Gd", "1a", 0, 0, 0], ["Y", "1b", 0.5, 0.5, 0.2774], ["Cu", "2c", 0.5, 0, 0.6394], ["O", "2c", 0.5, 0, 0.1428], ["S", "1a", 0, 0, 0.468], ["S", "1b", 0.5, 0.5, 0.8123]], "relaxed_in": "r²SCAN", "starting_structure": "a calculated one from the Open Quantum Materials Database"}, "ground_state": {"method": "r²SCAN", "program": "dft", "energy_above_hull_meV_per_atom": 27, "magnetic_order": "antiferromagnetic"}, "notes_on_the_results": {"notes": ["Spin–orbit coupling is added to the collinear state by second variation, and then self-consistently. In r²SCAN the spin moments within atomic spheres are Gd ±6.83 μB. Without spin–orbit coupling, and on a rough k-mesh, the gap is about 2.0 eV. With the coupling, the narrowest in the self-consistent runs is 1.96 eV.", "The easy axis comes out as c. Spins at right angles to it, along a, cost 0.124 meV per magnetic atom more, so K = 0.163 MJ/m³. K is less than semilocal functionals can miss by for half-filled f shells, so which direction is easier isn't settled.", "In meV per magnetic atom, the energy along a less that along c is made of +0.035 from spin–orbit coupling in second variation, −0.003 from making it self-consistent and +0.093 from the dipolar fields between the atoms (without a sample's shape). Half the change in each element's spin–orbit energy is Gd +0.004, Y +0.002, Cu −0.001, O +0.006, S +0.000. That splits what two elements cause together equally between them, and would add up to the first part if second order were exact. Here the shares add up to +0.010, which is far from it, so they are at best a rough guide to which element causes the anisotropy.", "Orbital moments are means over a site's atoms, projected on orthogonalised (Löwdin) atomic orbitals, in second variation, and positive where parallel to the atom's spin.", "The dipolar part is summed over the spin density of the run without spin–orbit coupling. It leaves out each atom's field on itself, taking an atom to be all the points that lie nearest to it. With touching spheres as the atoms, it would be +0.094 meV per magnetic atom, in place of +0.093.", "In its projected form, r²SCAN sees the spin density only along the direction that is being tested, so a tilt of the spins away from that direction has no exchange field.", "The finest k-mesh has 600 points, with a smearing of 0.05 eV. The directions are compared by their free energies at that smearing. The PAW data and the cutoff, of 594 eV, are the defaults of the DFT code."]}, "run_times": {"this_property": ["r²SCAN single point (16 atoms, 75 k-points, spin-polarised): 8 s on 16 vCPUs (Intel Xeon).", "NumPy and SciPy, dipolar sum over the spin density: 4 s on 16 vCPUs (Intel Xeon).", "r²SCAN single point with force-theorem magnetic anisotropy, continued from the converged state (16 atoms, 75 k-points, 600-point k-mesh for the non-self-consistent bands, spin-polarised): 67 s on 16 vCPUs (Intel Xeon).", "r²SCAN+SOC single point, 2 runs (16 atoms, 600 k-points, non-collinear): 2.0 to 2.8 min each on 16 vCPUs (Intel Xeon).", "Together these used 99 vCPU-minutes."]}}